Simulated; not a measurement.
{"formula": "SrCrZr2N4", "space_group": "Cmcm", "property": "electric field gradients and quadrupole couplings", "method": {"name": "r²SCAN", "program": "dft", "known_error": "In our tests on 74 crystals, none a known magnet or with a U, 83 quadrupole couplings lay typically 10% from the measured ones, but small ones can be far off, and in four salts with nearly degenerate d orbitals Fe's Mössbauer splittings were mostly 1.6 to 3 times too large."}, "notes": ["The gradients are for atoms at rest. Vzz is the tensor's principal value of largest size. A coupling is the size of eQVzz/h, for the isotope's tabulated quadrupole moment Q (Stone, IAEA, INDC(NDS)-0833, 2021). A site's number counts its element's sites in the structure's order.", "The gradients are those of the magnetic state, whose order, uneven filling of the orbitals or slight distortion can give a site a gradient or an asymmetry that the structure's symmetry forbids. Where it makes a site's atoms differ, the largest is given. An NQR line leaves out the hyperfine field of that order, which would split it.", "The remaining notes are on the crystal's structure and ground state.", "A non-collinear magnetic order, of which none was calculated, may be lower.", "r²SCAN can give a metal moments that are too large, or that the real one lacks, and can choose the wrong order."], "caution": "Some of these results are doubtful; see the notes after them.", "structure": {"cell": {"a": 3.285, "b": 11.35, "c": 11.265}, "sites": [["Sr", "4c", 0, 0.0954, 0.25], ["Cr", "4c", 0, 0.8274, 0.25], ["Zr", "8f", 0, 0.3692, 0.0428], ["N", "4a", 0, 0, 0], ["N", "4c", 0, 0.4142, 0.25], ["N", "8f", 0, 0.263, 0.6124]], "relaxed_in": "r²SCAN", "starting_structure": "a calculated one from the Alexandria database"}, "values": {"sites": {"Sr": {"Vzz_1e21_V_per_m2": -4.71, "asymmetry": 0.59, "isotope": "87Sr", "quadrupole_coupling_size_MHz": 34.7, "highest_NQR_line_MHz": 5.62}, "Cr": {"Vzz_1e21_V_per_m2": -2.94, "asymmetry": 0.12, "isotope": "53Cr", "quadrupole_coupling_size_MHz": 10.7, "highest_NQR_line_MHz": 5.35}, "Zr": {"Vzz_1e21_V_per_m2": 2.91, "asymmetry": 0.57, "isotope": "91Zr", "quadrupole_coupling_size_MHz": 12.4, "highest_NQR_line_MHz": 3.52}, "N1": {"Vzz_1e21_V_per_m2": 1.71, "asymmetry": 0.15, "Vzz_axis": "at 83° to its shortest bond (to Zr)", "isotope": "14N", "quadrupole_coupling_size_MHz": 0.846, "highest_NQR_line_MHz": 0.667}, "N2": {"Vzz_1e21_V_per_m2": -0.17, "asymmetry": 0.92, "Vzz_axis": "along c", "isotope": "14N", "quadrupole_coupling_size_MHz": 0.084, "highest_NQR_line_MHz": 0.082}, "N3": {"Vzz_1e21_V_per_m2": -1.14, "asymmetry": 0.28, "Vzz_axis": "towards a neighbouring Cr", "isotope": "14N", "quadrupole_coupling_size_MHz": 0.561, "highest_NQR_line_MHz": 0.459}}}, "ground_state": {"method": "r²SCAN", "program": "dft", "energy_above_hull_meV_per_atom": 56, "magnetic_order": "antiferromagnetic"}, "notes_on_the_results": {"notes": ["At N2, a coarser mesh of k-points changes the gradient by 25%.", "By Löwdin's projections, N1's p orbital along the axis of Vzz holds 1.39 electrons, and the two across it 1.42 each on average; N2's p orbital along the axis of Vzz holds 1.43 electrons, and the two across it 1.40 each on average; N3's p orbital along the axis of Vzz holds 1.39 electrons, and the two across it 1.41 each on average. These counts move charge from anions to cations, so they compare only between sites with like neighbours, and to about 0.03 electron. In our tests an imbalance of under 0.2 electron followed the gradient poorly.", "At Sr, Cr and Zr, a coarser mesh of k-points may change the gradient by up to a quarter, or by 0.04 × 10²¹ V/m² where it is small.", "Where the asymmetry is near 1, Vzz's sign and axis say little.", "The remaining notes are on the crystal's structure and ground state.", "Without a U, r²SCAN may turn an insulating nitride with moments into a metal: in our tests HSE06 opened a gap of over 0.3 eV in 12 of 40 such metals."]}, "run_times": {"this_property": ["r²SCAN single point with electric field gradients, 2 runs (32 atoms, spin-polarised): 40 s (126 k-points) and 83 s (256 k-points) on 16 vCPUs (AMD EPYC).", "r²SCAN single point (32 atoms, 288 k-points, spin-polarised): 1.8 min on 16 vCPUs (AMD EPYC).", "Together these used 61 vCPU-minutes."]}}